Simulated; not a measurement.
{"material": "VRh on Si(111)", "family": "metallic compounds on silicon and germanium", "design": {"semiconductor": "Si", "face": "(111)", "contact": "VRh"}, "name": "VRh on Si(111)", "semiconductor": "Si", "semiconductor_face": "(111)", "contact": "VRh", "contact_structure": "relaxed from COD 1523175", "contact_space_group": "P4/mmm", "spin": "none, so any magnetic order is left out", "terminating_element": null, "segregated_element": null, "method": "Periodic cells of alternating semiconductor and contact, each with two interfaces and its own orientation of the contact, which takes the strain. The learned potential PET-MAD chose each cell's endings and arrangement. Our DFT code then relaxed all but the semiconductor's middle in r²SCAN (PAW, 480 eV). A barrier joins r²SCAN's Fermi level to the bulk's HSE06 band edges through the electrostatic potential in that middle, with spin–orbit coupling in the valence edge. It and the interface energy are means of the cell's two interfaces. The interface energy is against the bulk semiconductor and a bulk supercell of the strained contact that is free to distort, at the chemical potentials given, which are in the middle of any range that is left free, and against the pure element for any added atoms. That supercell has the area in which the cell was searched, and is at least 8 Å thick. The interface energy with no reservoir has each cell at the potentials that favour it least, of those that the two crystals allow. A relaxation has settled once its forces are under 0.12 eV/Å and the next step promises under 0.03 eV, or once they are under 0.35 eV/Å and two steps have gained under 0.03 eV.", "check_against_measurements": {"summary": "This method failed its comparison with measurements on such contacts. Against published barriers of 12 compound contacts on Si and Ge, half of them sputtered nitrides and most with one reading, it was 0.30 eV off (root mean square). The difference between two contacts was 0.36 eV off, which is worse than the 0.26 eV of predicting none, and had the right sign in only 7 of 18 pairs that differ by 0.2 eV or more. Three of the nitrides, including the worst miss, had an amorphous layer at the interface, which the calculation lacks, but it fails without them too. SiGe and interface energies are unchecked. So these values are this method's, and aren't known to be a real contact's.", "properties": {}}, "notes": ["every interface is clean and at 0 K; the search lets the outer 3 to 4 Å of each crystal mix, which for a reactive metal can take up most or all of the contact, as that may be only 11 Å thick", "the search is short and can miss the lowest arrangement, and the barriers have no image lowering or band bending", "the k-mesh is shifted to leave out the zone's centre, so states at a band's very edge aren't sampled; a negative barrier means that the Fermi level lies in the band, and its size is rough", "VASP supplied the band edges' small steps from the k-mesh to the true extrema, and the spin–orbit shift"], "caution": "Some of these results are doubtful; see the notes after them.", "electron_barrier_eV": 0.41, "hole_barrier_eV": 0.71, "hse06_band_gap_eV": 1.12, "interface_energy_J_per_m2": -0.51, "interface_energy_with_no_reservoir_J_per_m2": 0.07, "values_are": "means over the cells", "cells_without_a_result": 0, "barrier_standard_error_eV": 0.14, "barrier_standard_error_is": "from the 0.14 eV by which such a contact's cells usually scatter", "chemical_potentials_against_the_elements_eV": {"Si": 0.0, "V": -0.4, "Rh": -0.4}, "cells": [{"contact_face": "(001)", "contact_strains_percent": [4.0, 0.1], "area_angstrom2": 76.9, "formula": "Rh54Si91V40", "electron_barrier_eV": 0.41, "hole_barrier_eV": 0.71, "interface_energy_J_per_m2": -0.51, "rough_electron_barriers_at_the_semiconductors_upper_and_lower_faces_from_the_field_in_its_middle_eV": [0.48, 0.34], "depth_of_the_deepest_atom_whose_bonding_differs_from_the_bulks_angstrom": 4.2, "k_mesh": [4, 4, 1], "largest_force_eV_per_angstrom": 0.096, "relaxation_settled": true, "thickest_mixed_layer_angstrom": 1.8, "contact_atoms": 94, "contact_atoms_over_3.6_angstrom_from_the_semiconductors": 51, "structure_from_the_learned_potential": {"lattice_angstrom": [[-7.693, 0.0, 0.0], [1.923, -9.993, 0.0], [3.686, -2.039, 38.885]], "species": ["V", "V", "V", "V", "V", "V", "V", "V", "V", "V", "Rh", "Rh", "Rh", "Rh", "Rh", "Rh", "Rh", "Rh", "Rh", "Rh", "Si", "Si", "Si", "Si", "Si", "Si", "Si", "Si", "Si", "Si", "Rh", "Rh", "Si", "Si", "Si", "Si", "Si", "Si", "Si", "Si", "Si", "Si", "Si", "Si", "Si", "Si", "Si", "Si", "Si", "Si", "Si", "Si", "Si", "Si", "Si", "Si", "Si", "Si", "Si", "Si", "Si", "Si", "Si", "Si", "Si", "Si", "Si", "Si", "Si", "Si", "Si", "Si", "Si", "Si", "Si", "Si", "Si", "Si", "Si", "Si", "Si", "Si", "Si", "Si", "Si", "Si", "Si", "Si", "Si", "Si", "Si", "Si", "Si", "Si", "Si", "Si", "Si", "Si", "Si", "Si", "Si", "Si", "Si", "Si", "Rh", "Rh", "Si", "Si", "Si", "Si", "Si", "Si", "Si", "Si", "Si", "Rh", "Rh", "Rh", "Rh", "Rh", "Rh", "Rh", "Rh", "Rh", "Rh", "V", "V", "V", "V", "V", "V", "V", "V", "V", "V", "Rh", "Rh", "Rh", "Rh", "Rh", "Rh", "Rh", "Rh", "Rh", "Rh", "V", "V", "V", "V", "V", "V", "V", "V", "V", "V", "Rh", "Rh", "Rh", "Rh", "Rh", "Rh", "Rh", "Rh", "Rh", "Rh", "V", "V", "V", "V", "V", "V", "V", "V", "V", "V", "Rh", "Rh", "Rh", "Rh", "Rh", "Rh", "Rh", "Rh", "Rh", "Rh"], "cartesian_positions_angstrom": [[0.154, -4.196, -14.37], [-3.972, -4.112, -14.33], [-1.908, -1.716, -14.333], [-1.826, -6.328, -14.362], [-5.756, -1.796, -14.294], [-5.828, -6.238, -14.325], [-3.856, -8.094, -14.289], [-1.877, -9.794, -14.278], [-5.772, -9.784, -14.281], [0.035, -8.068, -14.326], [-1.907, -4.008, -12.949], [-5.756, -4.012, -12.547], [-3.835, -2.004, -12.527], [0.017, -2.014, -12.542], [-3.811, -5.998, -12.381], [-0.004, -5.996, -12.352], [-1.9, -8.028, -12.313], [-5.763, -8.031, -12.285], [-3.835, -9.996, -12.204], [0.015, -10.032, -12.165], [-1.905, -2.172, -11.109], [-5.761, -2.045, -11.026], [-3.752, -3.947, -11.038], [-0.056, -3.945, -11.01], [-5.744, -5.914, -10.996], [-1.915, -5.768, -10.993], [-0.001, -7.97, -10.886], [-3.815, -7.958, -10.9], [-1.91, -10.129, -10.75], [-5.755, -10.14, -10.751], [-5.734, -3.859, -9.628], [-1.924, -3.762, -9.447], [0.008, -7.475, -8.619], [-3.827, -7.476, -8.627], [-3.846, -0.564, -8.323], [-7.679, -0.562, -8.322], [-5.753, -6.191, -8.635], [-1.911, -6.172, -8.656], [-0.007, -2.852, -7.46], [-3.842, -2.856, -7.468], [0.004, -9.454, -7.431], [-3.837, -9.445, -7.427], [-5.774, -4.28, -7.22], [-1.925, -4.32, -7.146], [0.0, -2.221, -5.104], [0.0, -8.883, -5.104], [-3.846, -2.221, -5.104], [-3.846, -8.883, -5.104], [-5.77, -5.552, -5.104], [-1.923, -5.552, -5.104], [-5.77, -1.11, -4.318], [-5.77, -7.773, -4.318], [-1.923, -1.11, -4.318], [-1.923, -7.773, -4.318], [-3.846, -4.442, -4.318], [0.0, -4.442, -4.318], [-5.77, -1.11, -1.963], [-5.77, -7.773, -1.963], [-1.923, -1.11, -1.963], [-1.923, -7.773, -1.963], [-3.846, -4.442, -1.963], [0.0, -4.442, -1.963], [-3.846, 0.0, -1.178], [-3.846, -6.662, -1.178], [0.0, 0.0, -1.178], [0.0, -6.662, -1.178], [-1.923, -3.331, -1.178], [-5.77, -3.331, -1.178], [-3.846, 0.0, 1.178], [-3.846, -6.662, 1.178], [0.0, 0.0, 1.178], [0.0, -6.662, 1.178], [-1.923, -3.331, 1.178], [-5.77, -3.331, 1.178], [0.0, -8.883, 1.963], [-1.923, -5.552, 1.963], [-3.846, -8.883, 1.963], [-5.77, -5.552, 1.963], [0.0, -2.221, 1.963], [-3.846, -2.221, 1.963], [0.0, -8.883, 4.318], [-1.923, -5.552, 4.318], [-3.846, -8.883, 4.318], [-5.77, -5.552, 4.318], [0.0, -2.221, 4.318], [-3.846, -2.221, 4.318], [-5.77, -7.773, 5.104], [0.0, -4.442, 5.104], [-1.923, -7.773, 5.104], [-3.846, -4.442, 5.104], [-5.77, -1.11, 5.104], [-1.923, -1.11, 5.104], [-1.047, -1.407, 7.243], [-3.949, -4.443, 7.405], [-0.113, -4.49, 7.408], [-5.901, -7.707, 7.463], [-2.032, -7.764, 7.473], [-6.298, -1.254, 7.582], [-3.957, -6.628, 8.239], [-0.137, -6.636, 8.241], [-5.898, -3.488, 8.246], [-2.029, -3.461, 8.272], [-2.027, -9.642, 8.873], [1.639, -9.618, 8.806], [-2.148, -1.212, 9.272], [-6.013, -0.378, 9.964], [-2.048, -4.056, 10.533], [-0.132, -6.201, 10.555], [-3.982, -6.268, 10.58], [-5.897, -3.951, 10.562], [-4.105, -1.805, 10.762], [-2.292, -8.368, 10.881], [-0.061, -1.855, 10.818], [-5.704, -8.36, 10.891], [-2.106, 0.067, 11.102], [-3.976, -4.079, 11.879], [-0.132, -4.076, 11.888], [-5.895, -6.084, 11.927], [-2.068, -6.11, 11.943], [-2.075, -2.102, 12.091], [-0.131, -7.984, 12.229], [-5.896, -2.112, 12.415], [-3.989, -8.036, 12.565], [-4.011, -0.072, 12.601], [-0.12, -0.084, 12.55], [-2.044, -4.198, 13.998], [-0.15, -5.894, 14.049], [-3.957, -5.815, 14.013], [-5.931, -4.263, 14.0], [-0.247, -2.437, 14.036], [-3.867, -2.419, 14.038], [-6.099, -7.749, 14.116], [-1.883, -7.725, 14.123], [-2.052, -0.117, 14.093], [-5.93, -0.106, 14.141], [-5.905, -2.095, 15.627], [-3.987, -8.033, 15.589], [-0.144, -0.08, 15.639], [-2.062, -2.076, 15.797], [-3.98, -4.071, 15.942], [-5.905, -6.041, 15.961], [-0.13, -8.065, 15.944], [-3.98, -0.071, 15.62], [-0.142, -4.041, 15.999], [-2.057, -6.059, 16.004], [-0.046, -1.812, 17.572], [-5.728, -8.298, 17.561], [-2.08, -0.147, 17.567], [-4.078, -1.848, 17.562], [-5.868, -3.783, 17.564], [-0.108, -6.13, 17.549], [-2.226, -8.32, 17.556], [-5.903, -0.093, 17.568], [-2.11, -3.883, 17.562], [-4.007, -6.288, 17.557], [-5.9, -2.075, 19.523], [-3.984, -8.049, 19.531], [-0.132, -0.069, 19.524], [-2.063, -2.063, 19.32], [-3.985, -4.066, 19.174], [-5.908, -6.052, 19.144], [-0.128, -8.061, 19.158], [-3.984, -0.067, 19.515], [-0.138, -4.044, 19.115], [-2.055, -6.065, 19.104], [-0.233, -2.35, 21.062], [-6.067, -7.795, 21.073], [-2.06, 0.002, 21.056], [-3.88, -2.323, 21.074], [-5.948, -4.276, 21.08], [-0.127, -5.967, 21.039], [-1.887, -7.807, 21.026], [-5.906, -0.058, 21.087], [-2.037, -4.188, 21.038], [-3.993, -5.863, 21.061], [-5.904, -2.077, 22.65], [-3.979, -8.044, 22.628], [-0.141, -0.074, 22.628], [-2.062, -2.061, 22.8], [-3.978, -4.052, 22.982], [-5.914, -6.051, 23.022], [-0.135, -8.057, 22.901], [-3.974, -0.064, 22.631], [-0.148, -4.046, 22.989], [-2.057, -6.054, 22.87]]}, "structure_relaxed_in_r2scan": {"lattice_angstrom": [[-7.693, 0.0, 0.0], [1.923, -9.993, 0.0], [3.797, -1.98, 39.087]], "species": ["V", "V", "V", "V", "V", "V", "V", "V", "V", "V", "Rh", "Rh", "Rh", "Rh", "Rh", "Rh", "Rh", "Rh", "Rh", "Rh", "Si", "Si", "Si", "Si", "Si", "Si", "Si", "Si", "Si", "Si", "Rh", "Rh", "Si", "Si", "Si", "Si", "Si", "Si", "Si", "Si", "Si", "Si", "Si", "Si", "Si", "Si", "Si", "Si", "Si", "Si", "Si", "Si", "Si", "Si", "Si", "Si", "Si", "Si", "Si", "Si", "Si", "Si", "Si", "Si", "Si", "Si", "Si", "Si", "Si", "Si", "Si", "Si", "Si", "Si", "Si", "Si", "Si", "Si", "Si", "Si", "Si", "Si", "Si", "Si", "Si", "Si", "Si", "Si", "Si", "Si", "Si", "Si", "Si", "Si", "Si", "Si", "Si", "Si", "Si", "Si", "Si", "Si", "Si", "Si", "Rh", "Rh", "Si", "Si", "Si", "Si", "Si", "Si", "Si", "Si", "Si", "Rh", "Rh", "Rh", "Rh", "Rh", "Rh", "Rh", "Rh", "Rh", "Rh", "V", "V", "V", "V", "V", "V", "V", "V", "V", "V", "Rh", "Rh", "Rh", "Rh", "Rh", "Rh", "Rh", "Rh", "Rh", "Rh", "V", "V", "V", "V", "V", "V", "V", "V", "V", "V", "Rh", "Rh", "Rh", "Rh", "Rh", "Rh", "Rh", "Rh", "Rh", "Rh", "V", "V", "V", "V", "V", "V", "V", "V", "V", "V", "Rh", "Rh", "Rh", "Rh", "Rh", "Rh", "Rh", "Rh", "Rh", "Rh"], "cartesian_positions_angstrom": [[0.183, -4.108, -14.354], [-4.007, -4.058, -14.359], [-1.865, -1.79, -14.34], [-1.711, -6.292, -14.37], [-5.807, -1.95, -14.294], [-5.918, -6.21, -14.318], [-3.87, -8.206, -14.29], [-1.877, -9.93, -14.276], [-5.777, -9.95, -14.29], [0.054, -8.111, -14.305], [-1.916, -4.05, -12.979], [-5.757, -4.051, -12.482], [-3.834, -2.038, -12.502], [0.005, -2.06, -12.433], [-3.817, -6.042, -12.445], [-0.008, -6.023, -12.338], [-1.906, -8.062, -12.352], [-5.762, -8.068, -12.311], [-3.836, -10.045, -12.245], [0.012, -10.061, -12.216], [-1.927, -2.189, -11.077], [-5.742, -2.07, -11.003], [-3.727, -4.002, -11.062], [-0.078, -4.001, -10.946], [-5.726, -5.989, -11.013], [-1.936, -5.84, -11.015], [-0.005, -8.015, -10.927], [-3.812, -8.005, -10.943], [-1.912, -10.16, -10.788], [-5.758, -10.165, -10.776], [-5.697, -3.947, -9.658], [-1.964, -3.853, -9.463], [-0.002, -7.523, -8.655], [-3.835, -7.537, -8.656], [-3.842, -0.617, -8.341], [-7.684, -0.613, -8.334], [-5.757, -6.24, -8.626], [-1.927, -6.216, -8.652], [-0.015, -2.88, -7.423], [-3.84, -2.889, -7.446], [0.001, -9.492, -7.433], [-3.836, -9.501, -7.43], [-5.78, -4.304, -7.223], [-1.924, -4.337, -7.145], [0.0, -2.221, -5.104], [0.0, -8.883, -5.104], [-3.846, -2.221, -5.104], [-3.846, -8.883, -5.104], [-5.77, -5.552, -5.104], [-1.923, -5.552, -5.104], [-5.77, -1.11, -4.318], [-5.77, -7.773, -4.318], [-1.923, -1.11, -4.318], [-1.923, -7.773, -4.318], [-3.846, -4.442, -4.318], [0.0, -4.442, -4.318], [-5.77, -1.11, -1.963], [-5.77, -7.773, -1.963], [-1.923, -1.11, -1.963], [-1.923, -7.773, -1.963], [-3.846, -4.442, -1.963], [0.0, -4.442, -1.963], [-3.846, 0.0, -1.178], [-3.846, -6.662, -1.178], [0.0, 0.0, -1.178], [0.0, -6.662, -1.178], [-1.923, -3.331, -1.178], [-5.77, -3.331, -1.178], [-3.846, 0.0, 1.178], [-3.846, -6.662, 1.178], [0.0, 0.0, 1.178], [0.0, -6.662, 1.178], [-1.923, -3.331, 1.178], [-5.77, -3.331, 1.178], [0.0, -8.883, 1.963], [-1.923, -5.552, 1.963], [-3.846, -8.883, 1.963], [-5.77, -5.552, 1.963], [0.0, -2.221, 1.963], [-3.846, -2.221, 1.963], [0.0, -8.883, 4.318], [-1.923, -5.552, 4.318], [-3.846, -8.883, 4.318], [-5.77, -5.552, 4.318], [0.0, -2.221, 4.318], [-3.846, -2.221, 4.318], [-5.77, -7.773, 5.104], [0.0, -4.442, 5.104], [-1.923, -7.773, 5.104], [-3.846, -4.442, 5.104], [-5.77, -1.11, 5.104], [-1.923, -1.11, 5.104], [-1.155, -1.339, 7.263], [-3.873, -4.421, 7.439], [-0.01, -4.492, 7.446], [-5.796, -7.766, 7.534], [-1.963, -7.77, 7.518], [-6.486, -1.348, 7.299], [-3.875, -6.602, 8.318], [-0.038, -6.644, 8.316], [-5.801, -3.438, 8.345], [-1.932, -3.475, 8.358], [-2.019, -9.612, 8.995], [1.948, -9.683, 8.963], [-2.068, -1.158, 9.353], [-5.725, -1.177, 9.471], [-1.939, -4.018, 10.648], [-0.023, -6.199, 10.656], [-3.878, -6.241, 10.696], [-5.79, -3.896, 10.659], [-3.936, -1.792, 10.967], [-2.149, -8.337, 11.029], [0.068, -1.744, 10.895], [-5.611, -8.346, 11.043], [-1.967, 0.099, 11.198], [-3.876, -4.062, 12.02], [-0.012, -4.077, 12.007], [-5.781, -6.08, 12.073], [-1.965, -6.08, 12.07], [-1.927, -2.082, 12.174], [-0.029, -7.97, 12.323], [-5.801, -2.048, 12.38], [-3.869, -8.035, 12.63], [-3.866, -0.038, 12.738], [-0.031, -0.061, 12.707], [-1.928, -4.126, 14.093], [-0.036, -5.875, 14.159], [-3.865, -5.841, 14.11], [-5.82, -4.147, 14.075], [-0.127, -2.406, 14.146], [-3.748, -2.33, 14.132], [-6.02, -7.748, 14.219], [-1.736, -7.694, 14.231], [-1.94, -0.056, 14.25], [-5.805, -0.114, 14.28], [-5.798, -2.083, 15.8], [-3.872, -8.013, 15.728], [-0.02, -0.06, 15.811], [-1.946, -2.066, 15.922], [-3.881, -4.054, 15.971], [-5.789, -6.005, 16.033], [-0.028, -8.044, 16.119], [-3.877, -0.042, 15.801], [-0.02, -4.019, 16.149], [-1.963, -6.03, 16.12], [0.053, -1.822, 17.704], [-5.575, -8.212, 17.694], [-1.977, -0.144, 17.704], [-3.961, -1.88, 17.704], [-5.683, -3.786, 17.728], [0.015, -6.083, 17.697], [-2.142, -8.272, 17.708], [-5.778, -0.093, 17.713], [-2.063, -3.893, 17.707], [-3.93, -6.191, 17.693], [-5.793, -2.047, 19.666], [-3.873, -8.028, 19.646], [-0.017, -0.048, 19.605], [-1.952, -2.032, 19.456], [-3.871, -4.041, 19.44], [-5.803, -6.026, 19.34], [-0.024, -8.052, 19.295], [-3.878, -0.045, 19.647], [-0.031, -4.029, 19.261], [-1.945, -6.042, 19.267], [-0.16, -2.289, 21.226], [-6.018, -7.842, 21.251], [-1.91, 0.05, 21.253], [-3.729, -2.218, 21.246], [-5.867, -4.231, 21.248], [-0.028, -5.961, 21.215], [-1.738, -7.815, 21.205], [-5.824, -0.013, 21.248], [-1.873, -4.16, 21.212], [-3.901, -5.919, 21.24], [-5.799, -2.049, 22.791], [-3.874, -8.036, 22.809], [-0.027, -0.064, 22.888], [-1.948, -2.037, 23.009], [-3.885, -4.018, 23.05], [-5.808, -6.03, 23.164], [-0.032, -8.058, 23.18], [-3.868, -0.048, 22.84], [-0.026, -4.023, 23.129], [-1.959, -6.042, 23.0]]}}], "notes_on_the_results": {"notes": ["at this strain the contact's ideal crystal is unstable, and distorts in the cell as it does in the bulk; the interface energy is rough, since a thin film needn't distort just as that bulk does, and each 0.03 eV an atom between them is worth about 0.3 J/m², or 58% of the interface energy", "in its cell the two crystals have mixed, so the interface isn't abrupt: the barrier there is that of the mixed layer found, and not of the contact's own crystal and face, and the interface energy includes the heat of that reaction, as far as this thin cell and short search let it go", "the search could add or remove atoms at the chemical potentials given, as if from a reservoir, and the interface energy includes what that gained; had the two crystals been their only source, with pure elements left over, the same cells would give 0.07 J/m², or less if those elements reacted in turn"]}, "run_times": ["structure search with the learned potential PET-MAD, 4 runs (185 to 226 atoms): 704 to 1,191 s each on 16 vCPUs (AMD EPYC, Intel Xeon).", "r²SCAN relaxation in our DFT code (185 atoms): 534 s on 16 vCPUs (AMD EPYC).", "r²SCAN single point in our DFT code (185 atoms): 3,852 s on 16 vCPUs (Intel Xeon).", "relaxation of the strained bulk contact with the learned potential PET-MAD (2 atoms): 25 s on 4 vCPUs (Intel Xeon).", "relaxations of a shaken bulk supercell with the learned potential PET-MAD (80 atoms): 57 s on 16 vCPUs (Intel Xeon).", "r²SCAN relaxation of a bulk supercell of the contact in our DFT code (80 atoms): 174 s on 16 vCPUs (Intel Xeon).", "r²SCAN single point of a bulk supercell of the contact in our DFT code, 2 runs (80 atoms): 37 to 112 s each on 16 vCPUs (AMD EPYC).", "r²SCAN single points of the bulk references in our DFT code (2 atoms): 5 s on 16 vCPUs (Intel Xeon)."]}